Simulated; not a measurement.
{"formula": "Ho3Mn3Ga2Si", "space_group": "P-62m", "property": "shifts of the vibrations at Γ with pressure", "method": {"name": "harmonic modes at Γ, from force constants by displacements in r²SCAN, in cells with 2% less and more volume, with the shape and atoms relaxed, in the same magnetic order", "program": "Our DFT code, with our own scripts for the modes and their slopes", "known_error": "In our only test on a metal, Sb, the slope was nearly twice the measured one, while in 14 insulators without moments, half of 62 measured slopes, all under 10 cm⁻¹ per GPa, were met within 0.4."}, "notes": ["A Grüneisen parameter is −d ln ν/d ln V, and a slope is that times the frequency over the bulk modulus, both at zero pressure and 0 K.", "In our tests, two codes' Grüneisen parameters differed by up to 0.15 for lines above 170 cm⁻¹, and mostly by up to 0.4 for those from 90 to 150, and none under 90 was compared. For a line near 90 cm⁻¹ that pressure softens fast, they were −5.9 and −4.4.", "In our tests on 20 non-magnetic metals in r²SCAN, 1.5 times the k-points along each axis changed the highest line's Grüneisen parameter by 3% or less in 18, and by 10 and 14% in the other two.", "The magnetic order lowers the symmetry, and so splits some lines. Their means are given.", "The k-points can move a metal's low modes far: in our tests a denser mesh raised one by half in one metal, and made a large imaginary one real in another.", "Our tests of these vibrations against measurement had no crystal with a partly filled 4f shell in the core.", "The remaining notes are on the crystal's structure and ground state.", "A real form can lie above another if it is made at high pressure or temperature. DFT can also misrank two forms, as r²SCAN puts rutile above anatase, and hcp Co above bcc.", "Ho is calculated as trivalent, with its 4f electrons held in the core, so their moment and levels are left out. Its PAW file is pslibrary's, regenerated with an added f projector that was set by agreement with VASP.", "r²SCAN can give a metal moments that are too large, or that the real one lacks, and can choose the wrong order.", "r²SCAN's large moments on Mn made several metals' volumes over 5% too large in our tests."], "caution": "Some of these results are doubtful; see the notes after them.", "values": {"highest_mode_slope_cm-1_per_GPa": 6.8, "highest_mode_gruneisen_parameter": 1.76, "least_gruneisen_parameter_of_modes_from_50_cm-1": 0.9, "modes": [{"frequency_cm-1": 88, "symmetry": "E′", "allowed_in": "Raman and infrared", "gruneisen_parameter": 1.0, "slope_cm-1_per_GPa": 1.1, "kinetic_energy_and_motion": "Ho 79%"}, {"frequency_cm-1": 91, "symmetry": "A1′", "allowed_in": "Raman", "gruneisen_parameter": 1.2, "slope_cm-1_per_GPa": 1.4, "kinetic_energy_and_motion": "Ho 99%"}, {"frequency_cm-1": 102, "symmetry": "E″", "allowed_in": "Raman", "gruneisen_parameter": 1.5, "slope_cm-1_per_GPa": 1.9, "kinetic_energy_and_motion": "Ho 100%"}, {"frequency_cm-1": 115, "symmetry": "A2′", "allowed_in": "neither Raman nor infrared", "gruneisen_parameter": 1.8, "slope_cm-1_per_GPa": 2.6, "kinetic_energy_and_motion": "Ho 81%, Mn 19%"}, {"frequency_cm-1": 124, "symmetry": "A2″", "allowed_in": "infrared", "gruneisen_parameter": 0.9, "slope_cm-1_per_GPa": 1.4, "kinetic_energy_and_motion": "Mn 64%, Ho 17%"}, {"frequency_cm-1": 139, "symmetry": "E′", "allowed_in": "Raman and infrared", "gruneisen_parameter": 1.4, "slope_cm-1_per_GPa": 2.4, "kinetic_energy_and_motion": "Mn 57%, Ho 35%"}, {"frequency_cm-1": 150, "symmetry": "A2′", "allowed_in": "neither Raman nor infrared", "gruneisen_parameter": 1.3, "slope_cm-1_per_GPa": 2.5, "kinetic_energy_and_motion": "Mn 81%, Ho 19%"}, {"frequency_cm-1": 152, "symmetry": "E′", "allowed_in": "Raman and infrared", "gruneisen_parameter": 1.2, "slope_cm-1_per_GPa": 2.2, "kinetic_energy_and_motion": "Ga 55%, Mn 41%"}, {"frequency_cm-1": 159, "symmetry": "A1″", "allowed_in": "neither Raman nor infrared", "gruneisen_parameter": 1.7, "slope_cm-1_per_GPa": 3.5, "kinetic_energy_and_motion": "Ga 100%"}, {"frequency_cm-1": 166, "symmetry": "E″", "allowed_in": "Raman", "gruneisen_parameter": 1.6, "slope_cm-1_per_GPa": 3.4, "kinetic_energy_and_motion": "Mn 100%"}, {"frequency_cm-1": 177, "symmetry": "E′", "allowed_in": "Raman and infrared", "gruneisen_parameter": 1.61, "slope_cm-1_per_GPa": 3.6, "kinetic_energy_and_motion": "Ga 57%, Mn 38%"}, {"frequency_cm-1": 178, "symmetry": "A2″", "allowed_in": "infrared", "gruneisen_parameter": 1.76, "slope_cm-1_per_GPa": 4.0, "kinetic_energy_and_motion": "Ga 77%, Ho 23%"}, {"frequency_cm-1": 179, "symmetry": "E′", "allowed_in": "Raman and infrared", "gruneisen_parameter": 1.75, "slope_cm-1_per_GPa": 4.0, "kinetic_energy_and_motion": "Ga 50%, Mn 32%, Ho 16%"}, {"frequency_cm-1": 187, "symmetry": "A1′", "allowed_in": "Raman", "gruneisen_parameter": 1.44, "slope_cm-1_per_GPa": 3.4, "kinetic_energy_and_motion": "Mn 99%"}, {"frequency_cm-1": 257, "symmetry": "E′", "allowed_in": "Raman and infrared", "gruneisen_parameter": 1.41, "slope_cm-1_per_GPa": 4.6, "kinetic_energy_and_motion": "Si 89%; stretches Mn–Si"}, {"frequency_cm-1": 302, "symmetry": "A2″", "allowed_in": "infrared", "gruneisen_parameter": 1.76, "slope_cm-1_per_GPa": 6.8, "kinetic_energy_and_motion": "Si 84%, Mn 16%; stretches Mn–Si"}], "bulk_modulus_GPa": 79, "percent_change_of_axes_for_1_percent_of_volume": {"a": 0.36, "c": 0.29}}, "structure": {"cell": {"a": 7.047, "c": 4.115}, "sites": [["Ho", "3f", 0.4166, 0, 0], ["Mn", "3g", 0.7693, 0, 0.5], ["Ga", "2d", "1/3", "2/3", 0.5], ["Si", "1a", 0, 0, 0]], "relaxed_in": "r²SCAN", "starting_structure": "a calculated one from the Materials Project"}, "ground_state": {"method": "r²SCAN", "program": "our DFT code", "energy_above_hull_meV_per_atom": 26, "magnetic_order_without_4f_moments": "antiferromagnetic"}, "notes_on_the_results": {"notes": ["If it's really a metal, free electrons largely hide the infrared lines.", "A separate calculation of its harmonic spectrum, by frozen waves, found no imaginary mode at its own wavevectors.", "The remaining notes are on the crystal's structure and ground state.", "The crystal lies 26 meV per atom above another structure of this formula, one from the Materials Project in space group P-6.", "A non-collinear magnetic order, of which none was calculated, is likely to be lower.", "In its magnetic order, a distortion strains the crystal by up to 0.6% and shifts atoms by up to 0.03 Å, which is averaged out in the structure that is given."]}, "run_times": {"this_property": ["Our DFT code, r²SCAN relaxation in a fixed cell, 7 runs (18 atoms, 240 k-points, spin-polarised): from 96 s (3 steps) to 3.9 min (4 steps) on 16 vCPUs (AMD EPYC), summing to 19 min.", "Our DFT code, r²SCAN finite-difference Γ-point phonons with their ground state, 3 runs (18 atoms, 240 k-points, spin-polarised): 2.2 to 2.8 h each on 16 vCPUs (Intel Xeon), summing to 7.6 h.", "Together these used 127 vCPU-hours."]}}